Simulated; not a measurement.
{"formula": "ScSnNbO6", "space_group": "P4_2nm", "property": "dielectric response", "method": {"name": "r²SCAN perturbation theory, at 0 K", "program": "dft", "known_error": "In our tests against measurements, in r²SCAN, electronic permittivities under 5, in transition metals' compounds, were typically 10% off (4 crystals), and static ones from 20 to 40 were 16% off (20, mostly measured at room temperature)."}, "notes": ["The indices and the reflectance, at normal incidence, hold well below the gap and above the vibrations, and the polarisability is by Clausius and Mossotti's relation. A single permittivity is a mean over directions, and the single index and the reflectance follow from the mean electronic permittivity. The principal indices are listed lowest first, and the birefringence is their spread.", "Tensors have x along a and y in the plane of a and b, and a Born tensor is that of the atom at its site's listed position, with a row for each direction of the field. An element's sites are numbered in the structure's order.", "The listed frequencies are harmonic, at Γ and transverse, with each degenerate set given once. Stability away from Γ wasn't calculated.", "The static permittivity is for a cell that keeps its shape, so it leaves out any part from a piezoelectric strain.", "The values leave out spin–orbit coupling.", "The remaining notes are on the crystal's structure and ground state.", "The gap in r²SCAN is typically 20 to 30% too narrow, by our tests."], "caution": "Some of these results are doubtful; see the notes after them.", "values": {"static_permittivity": 27.1, "electronic_permittivity": 4.82, "ionic_permittivity": 22.3, "refractive_index": 2.2, "principal_refractive_indices": [2.151, 2.151, 2.28], "birefringence": 0.129, "reflectance_below_the_gap": 0.14, "electronic_polarisability_Å3_per_formula_unit": 14.4, "static_permittivity_tensor": [[28.2, 0, 0], [0, 28.2, 0], [0, 0, 24.9]], "electronic_permittivity_tensor": [[4.63, 0, 0], [0, 4.63, 0], [0, 0, 5.2]], "born_charges_e": [{"site": "Sc", "mean": 4.28, "tensor": [[4.1, -0.55, 0], [-0.55, 4.1, 0], [0, 0, 4.63]]}, {"site": "Sn", "mean": 4.71, "tensor": [[4.58, -0.49, 0], [-0.49, 4.58, 0], [0, 0, 4.98]]}, {"site": "Nb", "mean": 7.1, "tensor": [[6.79, -0.72, 0], [-0.72, 6.79, 0], [0, 0, 7.74]]}, {"site": "O1", "mean": -2.68, "tensor": [[-2.4, -1.04, 0.61], [-1.04, -2.4, 0.61], [0.51, 0.51, -3.24]]}, {"site": "O2", "mean": -2.66, "tensor": [[-2.36, -1.03, -0.59], [-1.03, -2.36, -0.59], [-0.56, -0.56, -3.25]]}, {"site": "O3", "mean": -2.71, "tensor": [[-2.98, -1.64, 0], [-1.64, -2.98, 0], [-0.11, -0.11, -2.18]]}], "infrared_active_frequencies_cm-1": [83, 130, 219, 222, 254, 276, 291, 293, 320, 328, 349, 402, 427, 456, 465, 498, 511, 538, 597, 598, 667, 779], "permittivity_that_each_adds": [0.08, 0.1, 7.32, 2.82, 2.01, 0.2, 0.21, 0.6, 0.64, 5.68, 0.16, 0.05, 0.08, 0.09, 1.24, 0.01, 0.47, 0.06, 0.42, 0.0, 0.02, 0.0], "other_optical_frequencies_cm-1": [128, 151, 195, 226, 252, 317, 326, 376, 404, 453, 542, 598, 661, 710, 806], "highest_polar_longitudinal_frequency_cm-1": 785}, "structure": {"cell": {"a": 4.772, "c": 9.456}, "sites": [["Sc", "2a", 0, 0, 0], ["Sn", "2a", 0, 0, 0.3318], ["Nb", "2a", 0, 0, 0.668], ["O", "4c", 0.1896, 0.1896, 0.5033], ["O", "4c", 0.1944, 0.1944, 0.8227], ["O", "4c", 0.2032, 0.2032, 0.1692]], "relaxed_in": "r²SCAN", "starting_structure": "a calculated one from the Alexandria database"}, "ground_state": {"method": "r²SCAN", "program": "dft", "energy_above_hull_meV_per_atom": 47, "magnetic_order": "none"}, "notes_on_the_results": {"notes": ["The k-mesh may be coarse for the vibrations. It wasn't refined further, since a small error in their forces would change the static permittivity by under 4%.", "Of the 22.3 that the ions add to the mean permittivity, 7.32 comes from the vibration at 219 cm⁻¹ (kinetic energy 77% O and 20% Sn), 5.68 from that at 328 cm⁻¹ (70% O, 16% Sn and 13% Sc) and 2.82 from that at 222 cm⁻¹ (34% Sn, 30% Nb, 20% Sc and 16% O). The lowest vibration that adds 0.1 or more is at 130 cm⁻¹ (50% Sc and 35% Sn), and adds 0.10. The polar vibrations' mean frequency, weighted by what each adds and taken over inverse squares, is 259 cm⁻¹.", "The lowest optical vibration's kinetic energy is 53% Nb and 37% Sn, and the highest one's 98% O."]}, "run_times": {"this_property": ["r²SCAN DFPT Γ-point phonons, permittivity and Born charges with their ground state (18 atoms, 64 k-points, further k-points of its own for the field's response): 50 s on 16 vCPUs (AMD EPYC)."]}}